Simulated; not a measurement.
{"material": "amorphous SiO₂/largely crystalline HfO₂ with an oxide layer of 75% Tc and 25% Ba", "family": "dipole layers between amorphous silica and largely crystalline hafnia", "design": {"dopant": "Tc", "codopant": "Ba", "share": 25}, "added_cations_1e14_per_cm2": {"Ba": 1.81, "Tc": 5.44}, "method": "Learned potentials made this structure. NEP89 quenched the two films, and PET-MAD relaxed them, and then, with every mass set to 25 u, melted the middle of the stack at 5000 K, held it at 3200 K for 4.5 ps, cooled it to 1400 K in 9 ps and then to 100 K, and relaxed it. r²SCAN at 500 eV (PAW, Γ point, dipole correction) then relaxed it for up to 12 steps, towards 0.12 eV/Å. Atoms tagged 0 stayed where the potentials put them, and those tagged 2 moved as one body. The undoped stacks' and crystalline oxides' values were calculated beforehand in the DFT code, with the same PAW files. A threshold shift is the vacuum step of a blank, which is the same stack with a layer of HfO₂, less this stack's. In trials with Tc alone, no chain of bonds joined the silica to the hafnia in 8 of 11 cells. The shift of such a cell is that of two separate faces with the oxide between them, and not of a bonded gate stack.", "check_against_measurements": "This method missed its check: for six elements, differences between mean shifts were 0.32 V off, where 0.25 was allowed and predicting no change gives 0.44. That supports a large change's direction, and not its size. The other quantities are unchecked. No measured shift was compared for Ba. No measured shift was compared for Tc.", "limits": "There is no silicon channel, gate metal or fixed charge, and the layer was put at the interface by hand. The potentials have no explicit long-range electrostatics. PET-MAD's energies favour large dipoles more than r²SCAN's do, so it probably exaggerates differences between layers. The slab's free faces can set its gap. The melt's height is fixed by an assumed volume for each oxide, which the added thickness mostly repeats.", "note": "This is one small glass. Its step scatters from glass to glass by 0.6 to 1.2 V, depending on the layer, so only the mean of many is a prediction. A state's shares are as the DFT code divides it among the atoms, and another division would give other shares.", "zero_of_the_shifts": "The blank only adds HfO₂ to HfO₂, which should shift nothing, yet its vacuum step lies 0.26 ± 0.05 V from that of the stack with no layer, for an unknown cause. So the zero of these shifts is unsure by about that much, and those from the blank were mostly more negative than the measured ones.", "left_out_of_the_mean_because": "the gap was under 0.2 eV", "r2SCAN": {"vacuum_step_hafnia_less_silica_eV": -2.398, "slab_gap_eV": 0.062, "highest_filled_state_shares": {"O": 0.96, "Si": 0.04, "Hf": 0.0, "Tc": 0.0, "Ba": 0.0}, "lowest_empty_state_shares": {"O": 0.48, "Si": 0.0, "Hf": 0.03, "Tc": 0.49, "Ba": 0.0}, "threshold_shift_V": 1.132, "largest_force_left_eV_per_angstrom": 0.129, "dopants": {"Ba": {"effective_coordination_number": 7.57, "oxygen_bond_angstrom": 2.798, "share_of_its_oxygens_on_Si": 0.25, "share_of_its_oxygens_on_Hf": 0.25}, "Tc": {"effective_coordination_number": 3.97, "oxygen_bond_angstrom": 1.727, "share_of_its_oxygens_on_Si": 0.16, "share_of_its_oxygens_on_Hf": 0.28}}, "Si_O_Si_bridges": 46, "oxygens_on_one_Si": 5, "O_O_bonds": 0}, "structure_from_the_learned_potentials": {"cell_angstrom": [10.5, 10.5, 32.0], "elements": "O O Si O O O O O O Si Si O Si Si Si O O O Si O O O Si O O O Si Si O O Si O O O Si O Si O O Si O O O O O Si O Si O Si Si O O Si Si Si O O O O O Si O O O O Si Si O O O O Hf O O Hf Hf O O Hf O O O Hf O O O O O O O O O Hf O O O Hf Hf O O Hf O Hf O O Hf O Hf O Hf O O O Hf O Hf Hf O O O O O Hf Hf O Hf Hf Hf Hf O O O O O O Hf O O O O Hf O O Tc O O O O O O Tc Tc Tc O O O O O O O O Tc O Ba Tc O O O O O O O Ba O", "tags": "0111101110000010111110111110000101101110001000100110001101101110110101012112212111112221121122221122211112222121211112222211211211111122112222221111111111111111111111111111111", "positions_angstrom": [[4.499, 5.243, 8.208], [1.506, 2.135, 10.04], [6.36, 3.828, 11.69], [6.493, 7.291, 13.886], [1.554, 7.884, 10.761], [5.368, 9.921, 8.038], [6.42, 4.783, 13.006], [10.097, 0.107, 10.061], [10.167, 4.545, 11.96], [0.792, 3.009, 8.858], [7.914, 2.068, 6.584], [8.447, 5.785, 8.717], [2.76, 0.124, 5.844], [0.438, 2.083, 6.074], [8.04, 6.894, 9.94], [2.792, 8.955, 5.43], [4.648, 8.824, 14.571], [9.734, 6.735, 10.421], [10.189, 5.424, 13.286], [7.587, 6.644, 11.567], [1.461, 0.449, 12.015], [0.823, 3.657, 5.689], [3.148, 8.093, 10.76], [5.898, 1.038, 10.023], [8.172, 8.601, 9.796], [7.841, 3.71, 11.044], [1.926, 1.036, 13.443], [3.788, 9.513, 8.231], [1.086, 4.467, 8.14], [6.609, 2.054, 5.579], [2.963, 7.455, 6.261], [3.491, 8.519, 12.313], [4.731, 3.863, 5.954], [6.081, 2.301, 12.197], [5.082, 5.833, 9.65], [4.02, 1.155, 5.425], [4.314, 9.597, 13.212], [0.489, 6.806, 12.896], [6.362, 6.78, 9.474], [8.201, 5.135, 7.26], [9.337, 1.757, 5.831], [6.716, 5.608, 6.691], [0.524, 4.647, 14.446], [8.079, 3.522, 7.288], [2.84, 0.066, 7.463], [6.01, 0.874, 8.453], [5.368, 4.496, 10.595], [5.057, 2.26, 6.112], [9.622, 5.495, 6.49], [9.406, 3.438, 11.074], [6.368, 0.835, 11.543], [3.342, 8.028, 7.738], [1.396, 0.926, 5.384], [5.08, 5.308, 6.679], [0.502, 1.154, 10.913], [7.312, 6.15, 13.042], [7.493, 1.018, 7.775], [9.932, 2.055, 11.758], [10.324, 8.507, 16.517], [1.676, 6.366, 6.278], [3.897, 6.716, 10.375], [8.906, 9.676, 10.757], [9.858, 3.352, 9.541], [4.261, 6.503, 5.88], [3.518, 9.383, 9.837], [5.874, 3.605, 19.065], [0.707, 5.04, 6.627], [0.125, 7.564, 11.425], [0.707, 1.94, 7.656], [3.271, 0.233, 13.782], [5.08, 1.998, 7.724], [7.85, 0.193, 11.48], [9.1, 4.682, 25.078], [5.534, 10.237, 22.953], [0.347, 2.514, 20.946], [3.848, 2.095, 26.183], [7.348, 2.096, 26.185], [7.317, 7.735, 20.857], [5.597, 6.044, 26.558], [1.886, 8.83, 21.157], [2.246, 10.196, 22.72], [1.403, 5.94, 16.882], [9.048, 7.511, 22.722], [9.068, 8.986, 21.259], [0.344, 8.818, 24.802], [9.101, 3.24, 26.607], [3.848, 8.818, 24.799], [0.304, 10.217, 21.0], [5.573, 2.276, 22.764], [3.852, 6.096, 24.599], [7.319, 5.041, 20.943], [7.518, 8.584, 16.838], [7.342, 8.816, 24.8], [9.093, 9.93, 25.085], [7.346, 6.098, 24.599], [9.094, 0.796, 26.557], [2.142, 4.962, 22.878], [0.266, 6.351, 22.471], [5.596, 9.934, 25.088], [7.353, 3.567, 24.791], [2.097, 3.237, 26.601], [0.328, 1.106, 22.457], [3.875, 8.173, 21.106], [5.562, 3.749, 21.286], [9.046, 4.949, 22.933], [0.348, 6.098, 24.598], [5.601, 4.684, 25.076], [5.597, 0.799, 26.564], [0.345, 7.341, 26.188], [9.111, 10.212, 22.948], [3.847, 7.342, 26.188], [7.298, 2.528, 20.966], [9.092, 8.486, 26.612], [5.608, 4.964, 22.956], [9.089, 3.686, 21.233], [2.02, 7.451, 22.646], [7.357, 6.332, 22.483], [0.346, 2.094, 26.182], [2.096, 6.042, 26.554], [3.85, 3.566, 24.789], [2.096, 0.795, 26.555], [0.344, 0.847, 24.598], [9.133, 9.162, 19.04], [7.34, 1.158, 22.498], [7.343, 7.342, 26.189], [3.762, 2.714, 21.02], [1.975, 3.718, 21.262], [2.096, 9.929, 25.083], [5.747, 8.966, 21.382], [3.863, 6.456, 22.463], [2.262, 6.94, 19.288], [9.094, 2.241, 22.71], [2.05, 2.246, 22.783], [0.22, 7.728, 20.894], [3.854, 0.847, 24.6], [2.096, 8.485, 26.61], [3.819, 1.248, 22.528], [0.886, 2.888, 16.502], [7.344, 0.848, 24.601], [0.348, 3.567, 24.787], [5.593, 8.488, 26.617], [2.1, 4.681, 25.076], [9.097, 6.044, 26.556], [5.599, 3.242, 26.602], [9.0, 8.231, 17.584], [6.294, 5.89, 16.013], [7.37, 10.253, 21.068], [8.913, 6.587, 18.032], [7.346, 3.17, 16.811], [5.652, 7.49, 22.776], [8.717, 5.812, 13.829], [4.183, 10.192, 19.011], [0.472, 2.782, 14.889], [2.347, 5.582, 18.262], [1.912, 2.672, 13.573], [2.546, 9.599, 19.051], [4.093, 5.276, 20.877], [3.887, 6.176, 14.701], [4.433, 0.286, 20.676], [5.456, 8.992, 19.038], [8.822, 3.494, 19.065], [4.682, 7.786, 16.751], [5.233, 7.027, 15.299], [0.246, 5.0, 21.019], [1.836, 8.003, 14.932], [7.335, 2.788, 18.441], [3.943, 5.345, 17.714], [9.327, 2.608, 14.674], [5.477, 10.282, 12.375], [1.892, 4.125, 19.1], [0.828, 0.85, 14.649], [9.79, 8.885, 11.901], [4.383, 0.852, 17.829], [6.187, 6.343, 18.694], [7.284, 1.108, 18.529]]}, "structure_after_r2SCAN": {"cell_angstrom": [10.5, 10.5, 32.0], "elements": "O O Si O O O O O O Si Si O Si Si Si O O O Si O O O Si O O O Si Si O O Si O O O Si O Si O O Si O O O O O Si O Si O Si Si O O Si Si Si O O O O O Si O O O O Si Si O O O O Hf O O Hf Hf O O Hf O O O Hf O O O O O O O O O Hf O O O Hf Hf O O Hf O Hf O O Hf O Hf O Hf O O O Hf O Hf Hf O O O O O Hf Hf O Hf Hf Hf Hf O O O O O O Hf O O O O Hf O O Tc O O O O O O Tc Tc Tc O O O O O O O O Tc O Ba Tc O O O O O O O Ba O", "tags": "0111101110000010111110111110000101101110001000100110001101101110110101012112212111112221121122221122211112222121211112222211211211111122112222221111111111111111111111111111111", "positions_angstrom": [[4.499, 5.243, 8.208], [1.524, 2.153, 10.044], [6.374, 3.807, 11.703], [6.764, 7.29, 13.904], [1.577, 7.941, 10.714], [5.368, 9.921, 8.038], [6.454, 4.777, 13.022], [10.12, 0.111, 10.068], [10.287, 4.512, 11.865], [0.792, 3.009, 8.858], [7.914, 2.068, 6.584], [8.447, 5.785, 8.717], [2.76, 0.124, 5.844], [0.438, 2.083, 6.074], [8.059, 6.906, 9.916], [2.792, 8.955, 5.43], [4.68, 8.629, 14.559], [9.762, 6.778, 10.376], [10.315, 5.402, 13.172], [7.648, 6.586, 11.541], [1.535, 0.446, 11.999], [0.823, 3.657, 5.689], [3.176, 8.098, 10.743], [5.89, 1.008, 10.032], [8.162, 8.62, 9.81], [7.879, 3.672, 11.123], [2.045, 1.03, 13.408], [3.788, 9.513, 8.231], [1.086, 4.467, 8.14], [6.609, 2.054, 5.579], [2.963, 7.455, 6.261], [3.524, 8.473, 12.308], [4.731, 3.863, 5.954], [6.056, 2.281, 12.198], [5.096, 5.829, 9.643], [4.02, 1.155, 5.425], [4.363, 9.508, 13.255], [0.543, 6.816, 12.808], [6.369, 6.788, 9.487], [8.201, 5.135, 7.26], [9.337, 1.757, 5.831], [6.716, 5.608, 6.691], [0.782, 4.735, 14.33], [8.079, 3.522, 7.288], [2.84, 0.066, 7.463], [6.01, 0.874, 8.453], [5.41, 4.501, 10.603], [5.057, 2.26, 6.112], [9.622, 5.495, 6.49], [9.439, 3.393, 11.068], [6.36, 0.806, 11.555], [3.342, 8.028, 7.738], [1.396, 0.926, 5.384], [5.08, 5.308, 6.679], [0.547, 1.146, 10.914], [7.436, 6.077, 13.011], [7.493, 1.018, 7.775], [9.989, 2.038, 11.789], [11.365, 8.605, 16.918], [1.676, 6.366, 6.278], [3.905, 6.705, 10.373], [8.913, 9.697, 10.757], [9.836, 3.292, 9.524], [4.261, 6.503, 5.88], [3.555, 9.392, 9.843], [6.627, 3.794, 19.444], [0.707, 5.04, 6.627], [0.153, 7.612, 11.369], [0.707, 1.94, 7.656], [3.317, 0.15, 13.824], [5.08, 1.998, 7.724], [7.869, 0.221, 11.485], [9.86, 4.876, 25.435], [6.285, 10.412, 23.288], [1.141, 2.696, 21.311], [4.609, 2.289, 26.541], [8.109, 2.29, 26.543], [8.084, 7.895, 21.171], [6.358, 6.238, 26.916], [2.635, 8.996, 21.532], [3.037, 10.387, 23.062], [2.228, 5.904, 17.205], [9.79, 7.697, 23.083], [9.835, 9.166, 21.627], [1.105, 9.012, 25.159], [9.861, 3.433, 26.965], [4.608, 9.011, 25.156], [1.078, 10.395, 21.386], [6.345, 2.46, 23.129], [4.612, 6.29, 24.957], [8.08, 5.208, 21.279], [8.565, 8.539, 17.226], [8.103, 9.01, 25.158], [9.853, 10.124, 25.442], [8.106, 6.291, 24.957], [9.854, 0.99, 26.915], [2.882, 5.162, 23.264], [1.02, 6.522, 22.83], [6.356, 10.128, 25.445], [8.113, 3.761, 25.149], [2.858, 3.431, 26.959], [1.108, 1.307, 22.816], [4.629, 8.341, 21.453], [6.32, 3.917, 21.647], [9.804, 5.133, 23.275], [1.109, 6.292, 24.956], [6.361, 4.878, 25.434], [6.357, 0.993, 26.922], [1.105, 7.535, 26.545], [9.867, 10.405, 23.302], [4.607, 7.536, 26.545], [8.052, 2.685, 21.309], [9.852, 8.679, 26.97], [6.372, 5.157, 23.297], [9.877, 3.853, 21.58], [2.774, 7.646, 23.02], [8.122, 6.498, 22.822], [1.107, 2.288, 26.539], [2.856, 6.236, 26.912], [4.611, 3.76, 25.147], [2.857, 0.989, 26.912], [1.104, 1.041, 24.956], [10.071, 9.39, 19.391], [8.106, 1.324, 22.845], [8.103, 7.535, 26.546], [4.543, 2.835, 21.368], [2.791, 3.914, 21.642], [2.856, 10.123, 25.44], [6.513, 9.106, 21.73], [4.606, 6.641, 22.836], [2.848, 7.103, 19.616], [9.858, 2.425, 23.052], [2.837, 2.445, 23.16], [0.974, 7.902, 21.276], [4.614, 1.041, 24.958], [2.856, 8.679, 26.968], [4.596, 1.422, 22.895], [1.261, 3.045, 16.437], [8.104, 1.041, 24.959], [1.109, 3.761, 25.145], [6.354, 8.682, 26.974], [2.86, 4.875, 25.434], [9.857, 6.238, 26.914], [6.359, 3.435, 26.96], [10.061, 8.344, 18.008], [6.966, 6.008, 16.134], [8.129, 10.409, 21.42], [10.04, 6.738, 18.583], [8.068, 3.351, 17.221], [6.423, 7.672, 23.123], [8.841, 5.676, 13.763], [4.931, 10.318, 19.35], [0.716, 2.879, 14.873], [3.142, 5.743, 18.635], [2.122, 2.67, 13.513], [3.293, 9.781, 19.436], [4.718, 5.385, 21.304], [4.416, 6.09, 15.311], [5.27, 0.468, 20.957], [6.135, 9.072, 19.299], [9.577, 3.601, 19.432], [5.649, 8.127, 16.831], [5.797, 7.082, 15.49], [1.03, 5.172, 21.375], [2.235, 7.445, 14.826], [8.062, 2.917, 18.839], [4.786, 5.723, 18.187], [9.552, 2.813, 14.852], [5.528, 10.23, 12.434], [2.77, 4.258, 19.462], [0.901, 0.988, 14.611], [9.794, 8.897, 11.897], [5.097, 0.912, 18.11], [7.226, 6.493, 18.819], [7.949, 1.239, 18.891]]}, "run_times": ["melt and quench of 2 cells with the learned potential PET-MAD, 64 runs (175 atoms): 2,248 to 10,662 s each on 4 vCPUs (AMD EPYC, Intel Xeon).", "r²SCAN relaxation, 127 runs (175 atoms): 218 to 2,602 s each on 16 vCPUs (AMD EPYC, Intel Xeon).", "HSE06 single point, 2 runs (175 atoms): 895 to 1,028 s each on 16 vCPUs (AMD EPYC)."]}